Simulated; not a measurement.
{"formula": "Sr(ClO2)2", "space_group": "Ccce", "property": "refractive index and optical absorption", "method": {"name": "r²SCAN+rVV10 by independent particles, moved to HSE06's gap, without excitons, local fields, phonons or spin–orbit coupling", "program": "dft", "known_error": "In our tests on 54 crystals with direct gaps over 1.2 eV, it missed the refractive index measured below the gap by 3% on average, while Abbe numbers were about a quarter too high, and absorption near the edge was often only half the measured."}, "notes": ["Local fields would lower the index and the absorption most for light polarised perpendicular to its layers. In our tests on four layered semiconductors, that index less the one within the layers was 0.2 to 0.6 too high, so a large birefringence may be half the real one, and a small one many times too small or of the wrong sign.", "Coordinates of k are in the reciprocal axes of the conventional cell.", "The remaining notes are on the crystal's structure and ground state.", "The gap in r²SCAN+rVV10 is typically 20 to 30% too narrow, by our tests."], "values": {"refractive_index_at_long_wavelengths": 1.75, "electronic_permittivity": 3.06, "refractive_index_at_589_nm": 1.77, "refractive_index_at_589_nm_by_polarisation": {"along a": 1.81, "along b": 1.7, "along c": 1.8}, "birefringence_at_long_wavelengths": 0.101, "birefringence_at_589_nm": 0.108, "abbe_number": 47, "onset_of_direct_absorption_at_1_per_μm_eV": 4.97, "onset_above_band_gap_eV": 0.92, "onset_of_direct_absorption_at_10_per_μm_eV": 5.7, "direct_absorption_at_589_nm_per_μm": 0, "efficiency_of_an_ideal_solar_cell_0.5_μm_thick_by_direct_absorption_percent": 0.0}, "structure": {"origin_choice": 2, "cell": {"a": 5.951, "b": 12.259, "c": 5.904}, "sites": [["Sr", "4a", 0, 0.25, 0.25], ["Cl", "8f", 0, 0.5713, 0.25], ["O", "16i", 0.1566, 0.1441, 0.5975]], "relaxed_in": "r²SCAN+rVV10", "starting_structure": "a measured one from the Crystallography Open Database"}, "ground_state": {"method": "r²SCAN+rVV10", "program": "dft", "energy_above_hull_meV_per_atom": 278, "magnetic_order": "none"}, "notes_on_the_results": {"notes": ["Every transition is moved up by 1.39 eV, which makes the least direct gap 4.10 eV, as in HSE06. The band gap in HSE06 is 4.05 eV, and without phonons nothing is absorbed between the two.", "The transition across r²SCAN+rVV10's least direct gap, at the zone-boundary point k = (0, 1, 0), is weak: its Kane energy 2|p|²/m is 0.04 eV, as a mean over polarisations (0.00 along a, 0.00 along b and 0.11 along c). The first transition at that point whose mean Kane energy is 1 eV or more lies 2.41 eV higher.", "Direct absorption that is under 1 per μm, but can still matter in a thick piece, begins at the least direct gap of 4.10 eV.", "Some polarisation reaches 1 per μm at 4.89 eV, and at 5.08 eV all of them do, a spread of 0.19 eV. By axis, it is first reached at 5.08 eV along a, 4.89 eV along b and 4.91 eV along c.", "Up to 11 eV, the mean ε₂, smoothed by 0.1 eV, has peaks of 0.59 at 5.7 eV and 4.3 at 7.9 eV.", "The onsets share the error of HSE06's gap. In our tests on crystals other than halides to which it gave 4 to 6 eV, HSE06 missed 14 measured band gaps by 0.4 eV on average, nearly always too narrow, and 28 edges of absorption by as much, either way.", "The remaining notes are on the crystal's structure and ground state.", "Its volume ends 6% smaller than in the measured structure from which it began. The calculation leaves out thermal and zero-point expansion."]}, "run_times": {"this_property": ["HSE06 single point with band energies (14 atoms, 48 k-points, bands at 5 k-points): 17 s on 16 vCPUs (AMD EPYC).", "r²SCAN+rVV10 single point with independent-particle optics (14 atoms, 96 k-points, 48-point k-mesh for the optics, 104 bands, k·p interpolation between the k-points): 51 s on 4 vCPUs (AMD EPYC).", "r²SCAN+rVV10 single point with independent-particle optics (14 atoms, 96 k-points, 1 k-point for the optics, 34 empty bands): 17 s on 4 vCPUs (AMD EPYC).", "Together these used 9.1 vCPU-minutes."]}}